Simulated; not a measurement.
{"series": "dissociative adsorption, as the face changes (reaction: H₂O(g) → OH* + H*; crystal: InP; cover of the other sites: none)", "what_changes": "the face", "about": "These values are gathered from the members' own records, and the series may have further members that aren't given here. A pair of members is compared in the methods that have both. The methods disagree on it if two put it in opposite orders, each by more than any stated margin, and it's otherwise too close to tell if one is within that margin. Signs are counted likewise. A percentage is null where the mean size is within the margin. Agreement between methods doesn't show that they're right.", "quantities": [{"quantity": "the barrier from the lowest earlier minimum on the surface to the saddle, in eV", "methods_and_checks": ["Plane-wave PAW DFT on slabs in the DFT code, with no zero-point terms. A learned potential proposed the structures, r²SCAN+rVV10 converged them, and any other method is a single point on those. This sort of step missed our check against measurements. Against 3 measured activation energies of hydrides' and HCl's sticking on Si(001) and Ge(001), with zero-point terms added and the lowest of our mechanisms for each, r²SCAN+rVV10 was off by 0.33 eV on average (98% of their mean size), and too low in each. On the same structures the error was 0.26 eV (77%) in HSE06-D3(BJ), 0.21 eV (62%) in rev-vdW-DF2, 0.19 eV (57%) in RPBE. An apparent activation energy of sticking is only a rough measure of the saddle's energy from the gas. RPBE has no dispersion term, so can put a state that dispersion binds, as it does a large adsorbed molecule, far too high. The methods' agreement is therefore also counted without it."], "members": [{"member": "(001)-2×4 with mixed dimers, at the two atoms of one dimer (bare In and bare P)", "r²SCAN+rVV10": 0.89, "HSE06-D3(BJ)": 0.97, "rev-vdW-DF2": 0.88, "RPBE": 0.87, "ωB97M-V": 1.06}, {"member": "(111)A-2×2, at two bonded surface atoms (bare In and bare P)", "r²SCAN+rVV10": 1.1, "HSE06-D3(BJ)": 1.21, "rev-vdW-DF2": 1.06, "RPBE": 1.09, "ωB97M-V": 1.3}], "agreement": {"margin": 0.03, "all methods but RPBE": {"on_each_member's_sign": {"agree": 2, "disagree": 0}, "on_each_pair's_order": {"agree": 1, "disagree": 0}}, "all methods": {"on_each_member's_sign": {"agree": 2, "disagree": 0}, "on_each_pair's_order": {"agree": 1, "disagree": 0}}, "HSE06-D3(BJ) against r²SCAN+rVV10": {"on_each_member's_sign": {"agree": 2, "disagree": 0}, "on_each_pair's_order": {"agree": 1, "disagree": 0}, "mean_difference": 0.095, "mean_absolute_difference_as_percent_of_the_mean_size": 9.5, "mean_absolute_difference_in_changes_between_members_as_percent_of_their_mean_size": 14.3}, "rev-vdW-DF2 against r²SCAN+rVV10": {"on_each_member's_sign": {"agree": 2, "disagree": 0}, "on_each_pair's_order": {"agree": 1, "disagree": 0}, "mean_difference": -0.025, "mean_absolute_difference_as_percent_of_the_mean_size": 2.5, "mean_absolute_difference_in_changes_between_members_as_percent_of_their_mean_size": 14.3}, "ωB97M-V against r²SCAN+rVV10": {"on_each_member's_sign": {"agree": 2, "disagree": 0}, "on_each_pair's_order": {"agree": 1, "disagree": 0}, "mean_difference": 0.185, "mean_absolute_difference_as_percent_of_the_mean_size": 18.6, "mean_absolute_difference_in_changes_between_members_as_percent_of_their_mean_size": 14.3}, "RPBE against r²SCAN+rVV10": {"on_each_member's_sign": {"agree": 2, "disagree": 0}, "on_each_pair's_order": {"agree": 1, "disagree": 0}, "mean_difference": -0.015, "mean_absolute_difference_as_percent_of_the_mean_size": 1.5, "mean_absolute_difference_in_changes_between_members_as_percent_of_their_mean_size": 4.8}}}, {"quantity": "the largest rise on the whole way from the reactants to the products, any desorption included, in eV", "methods_and_checks": ["Plane-wave PAW DFT on slabs in the DFT code, with no zero-point terms. A learned potential proposed the structures, r²SCAN+rVV10 converged them, and any other method is a single point on those. This sort of step missed our check against measurements. Against 3 measured activation energies of hydrides' and HCl's sticking on Si(001) and Ge(001), with zero-point terms added and the lowest of our mechanisms for each, r²SCAN+rVV10 was off by 0.33 eV on average (98% of their mean size), and too low in each. On the same structures the error was 0.26 eV (77%) in HSE06-D3(BJ), 0.21 eV (62%) in rev-vdW-DF2, 0.19 eV (57%) in RPBE. An apparent activation energy of sticking is only a rough measure of the saddle's energy from the gas. RPBE has no dispersion term, so can put a state that dispersion binds, as it does a large adsorbed molecule, far too high. The methods' agreement is therefore also counted without it."], "members": [{"member": "(001)-2×4 with mixed dimers, at the two atoms of one dimer (bare In and bare P)", "r²SCAN+rVV10": 0.89, "HSE06-D3(BJ)": 0.97, "rev-vdW-DF2": 0.88, "RPBE": 0.87, "ωB97M-V": 1.06}, {"member": "(111)A-2×2, at two bonded surface atoms (bare In and bare P)", "r²SCAN+rVV10": 1.1, "HSE06-D3(BJ)": 1.21, "rev-vdW-DF2": 1.06, "RPBE": 1.09, "ωB97M-V": 1.3}], "agreement": {"margin": 0.03, "all methods but RPBE": {"on_each_member's_sign": {"agree": 2, "disagree": 0}, "on_each_pair's_order": {"agree": 1, "disagree": 0}}, "all methods": {"on_each_member's_sign": {"agree": 2, "disagree": 0}, "on_each_pair's_order": {"agree": 1, "disagree": 0}}, "HSE06-D3(BJ) against r²SCAN+rVV10": {"on_each_member's_sign": {"agree": 2, "disagree": 0}, "on_each_pair's_order": {"agree": 1, "disagree": 0}, "mean_difference": 0.095, "mean_absolute_difference_as_percent_of_the_mean_size": 9.5, "mean_absolute_difference_in_changes_between_members_as_percent_of_their_mean_size": 14.3}, "rev-vdW-DF2 against r²SCAN+rVV10": {"on_each_member's_sign": {"agree": 2, "disagree": 0}, "on_each_pair's_order": {"agree": 1, "disagree": 0}, "mean_difference": -0.025, "mean_absolute_difference_as_percent_of_the_mean_size": 2.5, "mean_absolute_difference_in_changes_between_members_as_percent_of_their_mean_size": 14.3}, "ωB97M-V against r²SCAN+rVV10": {"on_each_member's_sign": {"agree": 2, "disagree": 0}, "on_each_pair's_order": {"agree": 1, "disagree": 0}, "mean_difference": 0.185, "mean_absolute_difference_as_percent_of_the_mean_size": 18.6, "mean_absolute_difference_in_changes_between_members_as_percent_of_their_mean_size": 14.3}, "RPBE against r²SCAN+rVV10": {"on_each_member's_sign": {"agree": 2, "disagree": 0}, "on_each_pair's_order": {"agree": 1, "disagree": 0}, "mean_difference": -0.015, "mean_absolute_difference_as_percent_of_the_mean_size": 1.5, "mean_absolute_difference_in_changes_between_members_as_percent_of_their_mean_size": 4.8}}}, {"quantity": "the saddle's energy from the gas, in eV", "methods_and_checks": ["Plane-wave PAW DFT on slabs in the DFT code, with no zero-point terms. A learned potential proposed the structures, r²SCAN+rVV10 converged them, and any other method is a single point on those. This sort of step missed our check against measurements. Against 3 measured activation energies of hydrides' and HCl's sticking on Si(001) and Ge(001), with zero-point terms added and the lowest of our mechanisms for each, r²SCAN+rVV10 was off by 0.33 eV on average (98% of their mean size), and too low in each. On the same structures the error was 0.26 eV (77%) in HSE06-D3(BJ), 0.21 eV (62%) in rev-vdW-DF2, 0.19 eV (57%) in RPBE. An apparent activation energy of sticking is only a rough measure of the saddle's energy from the gas. RPBE has no dispersion term, so can put a state that dispersion binds, as it does a large adsorbed molecule, far too high. The methods' agreement is therefore also counted without it."], "members": [{"member": "(001)-2×4 with mixed dimers, at the two atoms of one dimer (bare In and bare P)", "r²SCAN+rVV10": 0.26, "HSE06-D3(BJ)": 0.41, "rev-vdW-DF2": 0.38, "RPBE": 0.66, "ωB97M-V": 0.47}, {"member": "(111)A-2×2, at two bonded surface atoms (bare In and bare P)", "r²SCAN+rVV10": 0.54, "HSE06-D3(BJ)": 0.72, "rev-vdW-DF2": 0.63, "RPBE": 0.93, "ωB97M-V": 0.77}], "agreement": {"margin": 0.03, "all methods but RPBE": {"on_each_member's_sign": {"agree": 2, "disagree": 0}, "on_each_pair's_order": {"agree": 1, "disagree": 0}}, "all methods": {"on_each_member's_sign": {"agree": 2, "disagree": 0}, "on_each_pair's_order": {"agree": 1, "disagree": 0}}, "HSE06-D3(BJ) against r²SCAN+rVV10": {"on_each_member's_sign": {"agree": 2, "disagree": 0}, "on_each_pair's_order": {"agree": 1, "disagree": 0}, "mean_difference": 0.165, "mean_absolute_difference_as_percent_of_the_mean_size": 41.2, "mean_absolute_difference_in_changes_between_members_as_percent_of_their_mean_size": 10.7}, "rev-vdW-DF2 against r²SCAN+rVV10": {"on_each_member's_sign": {"agree": 2, "disagree": 0}, "on_each_pair's_order": {"agree": 1, "disagree": 0}, "mean_difference": 0.105, "mean_absolute_difference_as_percent_of_the_mean_size": 26.2, "mean_absolute_difference_in_changes_between_members_as_percent_of_their_mean_size": 10.7}, "ωB97M-V against r²SCAN+rVV10": {"on_each_member's_sign": {"agree": 2, "disagree": 0}, "on_each_pair's_order": {"agree": 1, "disagree": 0}, "mean_difference": 0.22, "mean_absolute_difference_as_percent_of_the_mean_size": 55.0, "mean_absolute_difference_in_changes_between_members_as_percent_of_their_mean_size": 7.1}, "RPBE against r²SCAN+rVV10": {"on_each_member's_sign": {"agree": 2, "disagree": 0}, "on_each_pair's_order": {"agree": 1, "disagree": 0}, "mean_difference": 0.395, "mean_absolute_difference_as_percent_of_the_mean_size": 98.8, "mean_absolute_difference_in_changes_between_members_as_percent_of_their_mean_size": 3.6}}}, {"quantity": "the adsorption energy, in eV", "methods_and_checks": ["Plane-wave PAW DFT on slabs in the DFT code, with no zero-point terms. A learned potential proposed the structures, r²SCAN+rVV10 converged them, and any other method is a single point on those. This sort of step missed our check against measurements. Against 3 measured activation energies of hydrides' and HCl's sticking on Si(001) and Ge(001), with zero-point terms added and the lowest of our mechanisms for each, r²SCAN+rVV10 was off by 0.33 eV on average (98% of their mean size), and too low in each. On the same structures the error was 0.26 eV (77%) in HSE06-D3(BJ), 0.21 eV (62%) in rev-vdW-DF2, 0.19 eV (57%) in RPBE. An apparent activation energy of sticking is only a rough measure of the saddle's energy from the gas. RPBE has no dispersion term, so can put a state that dispersion binds, as it does a large adsorbed molecule, far too high. The methods' agreement is therefore also counted without it."], "members": [{"member": "(001)-2×4 with mixed dimers, at the two atoms of one dimer (bare In and bare P)", "r²SCAN+rVV10": -0.63, "HSE06-D3(BJ)": -0.56, "rev-vdW-DF2": -0.51, "RPBE": -0.21, "ωB97M-V": -0.59}, {"member": "(111)A-2×2, at two bonded surface atoms (bare In and bare P)", "r²SCAN+rVV10": -0.56, "HSE06-D3(BJ)": -0.49, "rev-vdW-DF2": -0.42, "RPBE": -0.16, "ωB97M-V": -0.53}], "agreement": {"margin": 0.03, "all methods but RPBE": {"on_each_member's_sign": {"agree": 2, "disagree": 0}, "on_each_pair's_order": {"agree": 1, "disagree": 0}}, "all methods": {"on_each_member's_sign": {"agree": 2, "disagree": 0}, "on_each_pair's_order": {"agree": 1, "disagree": 0}}, "HSE06-D3(BJ) against r²SCAN+rVV10": {"on_each_member's_sign": {"agree": 2, "disagree": 0}, "on_each_pair's_order": {"agree": 1, "disagree": 0}, "mean_difference": 0.07, "mean_absolute_difference_as_percent_of_the_mean_size": 11.8, "mean_absolute_difference_in_changes_between_members_as_percent_of_their_mean_size": 0.0}, "rev-vdW-DF2 against r²SCAN+rVV10": {"on_each_member's_sign": {"agree": 2, "disagree": 0}, "on_each_pair's_order": {"agree": 1, "disagree": 0}, "mean_difference": 0.13, "mean_absolute_difference_as_percent_of_the_mean_size": 21.8, "mean_absolute_difference_in_changes_between_members_as_percent_of_their_mean_size": 28.6}, "ωB97M-V against r²SCAN+rVV10": {"on_each_member's_sign": {"agree": 2, "disagree": 0}, "on_each_pair's_order": {"agree": 1, "disagree": 0}, "mean_difference": 0.035, "mean_absolute_difference_as_percent_of_the_mean_size": 5.9, "mean_absolute_difference_in_changes_between_members_as_percent_of_their_mean_size": 14.3}, "RPBE against r²SCAN+rVV10": {"on_each_member's_sign": {"agree": 2, "disagree": 0}, "on_each_pair's_order": {"agree": 1, "disagree": 0}, "mean_difference": 0.41, "mean_absolute_difference_as_percent_of_the_mean_size": 68.9, "mean_absolute_difference_in_changes_between_members_as_percent_of_their_mean_size": 28.6}}}, {"quantity": "the reaction energy, in eV", "methods_and_checks": ["Plane-wave PAW DFT on slabs in the DFT code, with no zero-point terms. A learned potential proposed the structures, r²SCAN+rVV10 converged them, and any other method is a single point on those. This sort of step missed our check against measurements. Against 3 measured activation energies of hydrides' and HCl's sticking on Si(001) and Ge(001), with zero-point terms added and the lowest of our mechanisms for each, r²SCAN+rVV10 was off by 0.33 eV on average (98% of their mean size), and too low in each. On the same structures the error was 0.26 eV (77%) in HSE06-D3(BJ), 0.21 eV (62%) in rev-vdW-DF2, 0.19 eV (57%) in RPBE. An apparent activation energy of sticking is only a rough measure of the saddle's energy from the gas. RPBE has no dispersion term, so can put a state that dispersion binds, as it does a large adsorbed molecule, far too high. The methods' agreement is therefore also counted without it."], "members": [{"member": "(001)-2×4 with mixed dimers, at the two atoms of one dimer (bare In and bare P)", "r²SCAN+rVV10": -0.48, "HSE06-D3(BJ)": -0.38, "rev-vdW-DF2": -0.34, "RPBE": -0.15, "ωB97M-V": -0.45}, {"member": "(111)A-2×2, at two bonded surface atoms (bare In and bare P)", "r²SCAN+rVV10": -0.33, "HSE06-D3(BJ)": -0.25, "rev-vdW-DF2": -0.16, "RPBE": 0.03, "ωB97M-V": -0.3}], "agreement": {"margin": 0.03, "all methods but RPBE": {"on_each_member's_sign": {"agree": 2, "disagree": 0}, "on_each_pair's_order": {"agree": 1, "disagree": 0}}, "all methods": {"on_each_member's_sign": {"agree": 1, "disagree": 0, "too_close_to_tell": 1}, "on_each_pair's_order": {"agree": 1, "disagree": 0}}, "HSE06-D3(BJ) against r²SCAN+rVV10": {"on_each_member's_sign": {"agree": 2, "disagree": 0}, "on_each_pair's_order": {"agree": 1, "disagree": 0}, "mean_difference": 0.09, "mean_absolute_difference_as_percent_of_the_mean_size": 22.2, "mean_absolute_difference_in_changes_between_members_as_percent_of_their_mean_size": 13.3}, "rev-vdW-DF2 against r²SCAN+rVV10": {"on_each_member's_sign": {"agree": 2, "disagree": 0}, "on_each_pair's_order": {"agree": 1, "disagree": 0}, "mean_difference": 0.155, "mean_absolute_difference_as_percent_of_the_mean_size": 38.3, "mean_absolute_difference_in_changes_between_members_as_percent_of_their_mean_size": 20.0}, "ωB97M-V against r²SCAN+rVV10": {"on_each_member's_sign": {"agree": 2, "disagree": 0}, "on_each_pair's_order": {"agree": 1, "disagree": 0}, "mean_difference": 0.03, "mean_absolute_difference_as_percent_of_the_mean_size": 7.4, "mean_absolute_difference_in_changes_between_members_as_percent_of_their_mean_size": 0.0}, "RPBE against r²SCAN+rVV10": {"on_each_member's_sign": {"agree": 1, "disagree": 0, "too_close_to_tell": 1}, "on_each_pair's_order": {"agree": 1, "disagree": 0}, "mean_difference": 0.345, "mean_absolute_difference_as_percent_of_the_mean_size": 85.2, "mean_absolute_difference_in_changes_between_members_as_percent_of_their_mean_size": 20.0}}}]}